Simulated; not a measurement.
{"series": "Mo on B's site in different crystals, at a charge of +1, as a scatterer of heat", "what_changes": "the host, in order of its own conductivity", "about": "These values are gathered from the members' own records, and the series may have further members that aren't given here. A pair of members is compared in the methods that have both. The methods disagree on it if two put it in opposite orders, each by more than any stated margin, and it's otherwise too close to tell if one is within that margin. Signs are counted likewise. A percentage is null where the mean size is within the margin. Agreement between methods doesn't show that they're right.", "quantities": [{"quantity": "the thermal resistivity that 1e20 defects per cm³ add at 300 K, in m K/kW", "methods_and_checks": ["Each value is from VASP's force constants in that method, our T-matrix for one defect, and phono3py's Boltzmann equation, with our own sum over the three lowest branches. HSE06 and PBEsol take part of their force constants from r²SCAN, so the three aren't independent. Scattering by free carriers is left out, and for dopants that give them the measured added resistivity is typically four times r²SCAN's. For other impurities r²SCAN's is typically off by a factor of 1.6, either way. Both missed our pass mark of 1.5. Defects nearly always lower the conductivity, so the tally of signs says little here."], "members": [{"member": "BP", "r²SCAN": 5.89, "HSE06": 5.65, "PBEsol": 6.02}, {"member": "cubic BN", "r²SCAN": 2.03, "HSE06": 1.9, "PBEsol": 1.94}, {"member": "BAs", "r²SCAN": 8.52, "HSE06": 8.39, "PBEsol": 8.65}], "agreement": {"all methods": {"on_each_member's_sign": {"agree": 3, "disagree": 0}, "on_each_pair's_order": {"agree": 3, "disagree": 0}}, "HSE06 against r²SCAN": {"on_each_member's_sign": {"agree": 3, "disagree": 0}, "on_each_pair's_order": {"agree": 3, "disagree": 0}, "mean_difference": -0.167, "mean_absolute_difference_as_percent_of_the_mean_size": 3.0, "mean_absolute_difference_in_changes_between_members_as_percent_of_their_mean_size": 1.7}, "PBEsol against r²SCAN": {"on_each_member's_sign": {"agree": 3, "disagree": 0}, "on_each_pair's_order": {"agree": 3, "disagree": 0}, "mean_difference": 0.0567, "mean_absolute_difference_as_percent_of_the_mean_size": 2.1, "mean_absolute_difference_in_changes_between_members_as_percent_of_their_mean_size": 3.4}}}, {"quantity": "the fall in the conductivity, as a mean over directions, at 300 K with 1e20 defects per cm³, in per cent", "methods_and_checks": ["Each value is from VASP's force constants in that method, our T-matrix for one defect, and phono3py's Boltzmann equation, with our own sum over the three lowest branches. HSE06 and PBEsol take part of their force constants from r²SCAN, so the three aren't independent. Scattering by free carriers is left out, and for dopants that give them the measured added resistivity is typically four times r²SCAN's. For other impurities r²SCAN's is typically off by a factor of 1.6, either way. Both missed our pass mark of 1.5. Defects nearly always lower the conductivity, so the tally of signs says little here."], "members": [{"member": "BP", "r²SCAN": 72.7, "HSE06": 74.3, "PBEsol": 74.1}, {"member": "cubic BN", "r²SCAN": 61.5, "HSE06": 62.5, "PBEsol": 62.0}, {"member": "BAs", "r²SCAN": 92.5, "HSE06": 93.1, "PBEsol": 91.5}], "agreement": {"margin": 1.0, "all methods": {"on_each_member's_sign": {"agree": 3, "disagree": 0}, "on_each_pair's_order": {"agree": 3, "disagree": 0}}, "HSE06 against r²SCAN": {"on_each_member's_sign": {"agree": 3, "disagree": 0}, "on_each_pair's_order": {"agree": 3, "disagree": 0}, "mean_difference": 1.07, "mean_absolute_difference_as_percent_of_the_mean_size": 1.4, "mean_absolute_difference_in_changes_between_members_as_percent_of_their_mean_size": 3.2}, "PBEsol against r²SCAN": {"on_each_member's_sign": {"agree": 3, "disagree": 0}, "on_each_pair's_order": {"agree": 3, "disagree": 0}, "mean_difference": 0.3, "mean_absolute_difference_as_percent_of_the_mean_size": 1.3, "mean_absolute_difference_in_changes_between_members_as_percent_of_their_mean_size": 7.7}}}, {"quantity": "the guest's mean stiffness against being moved alone, as a change in per cent from that of the atom that it replaces", "methods_and_checks": ["Each value is from VASP's force constants in that method, our T-matrix for one defect, and phono3py's Boltzmann equation, with our own sum over the three lowest branches. HSE06 and PBEsol take part of their force constants from r²SCAN, so the three aren't independent. Scattering by free carriers is left out, and for dopants that give them the measured added resistivity is typically four times r²SCAN's. For other impurities r²SCAN's is typically off by a factor of 1.6, either way. Both missed our pass mark of 1.5."], "members": [{"member": "BP", "r²SCAN": 13.0, "HSE06": 6.0, "PBEsol": 10.0}, {"member": "cubic BN", "r²SCAN": 15.0, "HSE06": 9.0, "PBEsol": 7.0}, {"member": "BAs", "r²SCAN": 23.0, "HSE06": 14.0, "PBEsol": 19.0}], "agreement": {"margin": 2.0, "all methods": {"on_each_member's_sign": {"agree": 3, "disagree": 0}, "on_each_pair's_order": {"agree": 2, "disagree": 1}}, "HSE06 against r²SCAN": {"on_each_member's_sign": {"agree": 3, "disagree": 0}, "on_each_pair's_order": {"agree": 2, "disagree": 0, "too_close_to_tell": 1}, "mean_difference": -7.33, "mean_absolute_difference_as_percent_of_the_mean_size": 43.1, "mean_absolute_difference_in_changes_between_members_as_percent_of_their_mean_size": 30.0}, "PBEsol against r²SCAN": {"on_each_member's_sign": {"agree": 3, "disagree": 0}, "on_each_pair's_order": {"agree": 2, "disagree": 0, "too_close_to_tell": 1}, "mean_difference": -5.0, "mean_absolute_difference_as_percent_of_the_mean_size": 29.4, "mean_absolute_difference_in_changes_between_members_as_percent_of_their_mean_size": 50.0}}}]}